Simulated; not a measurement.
{"formula": "TiRuPt", "space_group": "Amm2", "property": "relaxed structure and formation energy", "method": {"name": "r²SCAN", "program": "dft", "known_error": "On alloys and other crystals with few anions or none in our tests, it missed measured formation enthalpies by 0.05 eV per atom and volumes by 1.5% on average. Its competing phases and elements may have used any of our builds. Put on one zero, their energies agreed within 0.13 meV per atom in nine of ten, but about one magnetic run in fifty ended in another state."}, "notes": ["A learned potential took the relaxation's first steps, and DFT finished it. No distortion of lower symmetry was looked for, except any that an order of spins or orbitals brings, so the crystal may be unstable against one.", "The values with spin–orbit coupling rest on a further run, with no atom moved. All the others leave it out.", "The hull is built from a list of measured and predicted phases of these elements, in the same method. Most of those were relaxed by a learned potential and then loosely by DFT, which in a few left the potential's cell as it was.", "In our tests the cohesive energies of 22 transition metals missed by 0.4 eV per atom on average, and a compound carries its elements' errors in proportion.", "The states at the Fermi level are averaged over about 0.1 eV.", "A label such as Ti1 counts that element's sites, in the structure's order.", "The formation energy is relative to ω-Ti (lower in r²SCAN than its usual form), hcp Ru and fcc Pt.", "Our list of phases has no other structure of this formula, so none was compared."], "structure": {"cell": {"a": 3.725, "b": 3.958, "c": 11.933}, "sites": [["Ti", "2a", 0, 0, 0], ["Ti", "2a", 0, 0, 0.3086], ["Ru", "2b", 0.5, 0, 0.1549], ["Ru", "2b", 0.5, 0, 0.4902], ["Pt", "2a", 0, 0, 0.6544], ["Pt", "2b", 0.5, 0, 0.8239]], "relaxed_in": "r²SCAN", "before_relaxation": {"source": "a calculated one from the Alexandria database", "space_group": "Amm2", "cell": {"a": 3.755, "b": 3.983, "c": 11.995}, "sites": [["Ti", "2a", 0, 0, 0], ["Ti", "2a", 0, 0, 0.3095], ["Ru", "2b", 0.5, 0, 0.1549], ["Ru", "2b", 0.5, 0, 0.4903], ["Pt", "2a", 0, 0, 0.6547], ["Pt", "2b", 0.5, 0, 0.8243]]}}, "values": {"formation_energy_eV_per_atom": -0.721, "energy_above_hull_meV_per_atom": 74, "cohesive_energy_eV_per_atom": 6.27, "band_gap_eV": 0.0, "states_at_fermi_level_per_eV_per_atom": 0.71, "unenhanced_sommerfeld_coefficient_mJ_per_K2_per_mol_of_atoms": 1.67, "density_g_per_cm3": 12.99, "volume_Å3_per_atom": 14.66, "magnetic_order": "none", "formation_energy_with_spin_orbit_eV_per_atom": -0.717, "band_gap_with_spin_orbit_eV": 0.0, "states_at_fermi_level_with_spin_orbit_per_eV_per_atom": 0.72, "dimensions_of_bonding": 3, "is_polar": true, "nearest_neighbours_Å": {"Ti–Ru": 2.61, "Ru–Pt": 2.7, "Ti–Pt": 2.7}, "neighbours": {"Ti1": "6 Ru (2 at 2.62 and 4 at 2.72 Å), 4 Pt (2 at 2.70 and 2 at 2.81 Å) and 2 Ti at 3.02 Å [cuboctahedron]", "Ti2": "4 Ru (2 at 2.61 and 2 at 2.86 Å), 6 Pt (2 at 2.70 and 4 at 2.72 Å) and 2 Ti at 3.02 Å [cuboctahedron]", "Ru1": "4 Ti (2 at 2.61 and 2 at 2.62 Å), 6 Pt (4 at 2.72 and 2 at 2.83 Å) and 2 Ru at 2.79 Å [cuboctahedron]", "Ru2": "4 Pt (2 at 2.70 and 2 at 2.80 Å), 6 Ti (4 at 2.72 and 2 at 2.86 Å) and 2 Ru at 2.79 Å [cuboctahedron]", "Pt1": "4 Ti at 2.70 Å, 6 Ru (2 at 2.70 and 4 at 2.72 Å) and 2 Pt at 2.75 Å [cuboctahedron]", "Pt2": "6 Ti (4 at 2.72 and 2 at 2.81 Å), 2 Pt at 2.75 Å and 4 Ru (2 at 2.80 and 2 at 2.83 Å) [cuboctahedron]"}, "lowest_mixture_of_other_formulas": [{"formula": "Ti2RuPt5", "space_group": "Pbam", "share_of_atoms": 0.533, "formation_energy_eV_per_atom": -0.861, "structure_is_by_analogy": true}, {"formula": "TiRu", "space_group": "Pm-3m", "share_of_atoms": 0.4, "formation_energy_eV_per_atom": -0.839, "structure_is_from": "the Materials Project"}, {"formula": "Ru", "share_of_atoms": 0.067}], "energy_above_that_mixture_meV_per_atom": 74}, "notes_on_the_results": {"notes": ["No lower state came from starting with parallel or opposed spins."]}, "run_times": {"relaxation_and_ground_state": ["The learned potential PET-MAD, first guess at the structure, which DFT may not use (6 atoms): 13 s on 4 vCPUs (AMD EPYC).", "r²SCAN single point, 12 runs: from 18 s (6 atoms, 432 k-points, light settings) to 2.4 min (12 atoms, 200 k-points, spin-polarised, light settings) on 4 vCPUs (Intel Xeon), summing to 11 min.", "r²SCAN single point (12 atoms, 200 k-points, spin-polarised, light settings): 32 s on 16 vCPUs (Intel Xeon).", "r²SCAN relaxation (6 atoms, 432 k-points, 7 steps): 43 s on 4 vCPUs (Intel Xeon).", "r²SCAN single point with band energies (6 atoms, 480 k-points, bands at 375 k-points): 19 s on 16 vCPUs (Intel Xeon).", "r²SCAN single point with density of states (6 atoms, 192 k-points, 1,536-point k-mesh for the density of states): 33 s on 4 vCPUs (Intel Xeon).", "r²SCAN+SOC single point with density of states (6 atoms, 192 k-points, 1,536-point k-mesh for the density of states): 29 s on 16 vCPUs (Intel Xeon).", "Together these used 70 vCPU-minutes."]}}